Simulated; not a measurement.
{"formula": "Rb4AcNp3O12", "space_group": "C2/m", "property": "magnetic ordering temperature, exchange couplings and magnons", "method": {"name": "r²SCAN+U (U = 1 eV on Np) fit to collinear orders' energies, with a classical Monte Carlo", "program": "The DFT code and UppASD 6.0.2", "known_error": "Our tests had too few crystals with such spins to give its error."}, "notes": ["These values belong to the calculated collinear order, which may well not be the real one, and another order would have others.", "The couplings are from the energies of collinear orders, with the relaxed crystal held. 23 runs were made, in cells of up to 80 atoms. The k-meshes have 8 to 16 points.", "The Curie–Weiss temperature is much rougher than an ordering temperature, and can have the wrong sign where couplings compete.", "With a U the couplings and magnons may still be too strong. Classical spins order too low, which can hide that in the temperature.", "An element's sites are numbered as they come in the structure.", "The remaining notes are on the crystal's structure and ground state.", "The ground state's moments on neptunium are the spins alone, without the orbital moments that spin–orbit coupling brings. The real moments on neptunium, and their order, may be quite different, or they may vanish.", "With spin–orbit coupling a gap in r²SCAN+U is usually too narrow, so it needn't be nearer the real one than the gap without.", "r²SCAN+U can choose the wrong magnetic order, or give one to a crystal that really has none.", "With a U, an order of the f orbitals can distort a crystal far more than it really does."], "caution": "The crystal's structure or ground state is in some doubt; see the notes after the results.", "values": {"neel_temperature_K": null}, "structure": {"cell": {"a": 8.788, "b": 12.458, "c": 7.615, "beta": 125.11}, "sites": [["Rb", "2a", 0, 0, 0], ["Rb", "2b", 0, 0.5, 0], ["Rb", "4f", 0.25, 0.25, 0.5], ["Ac", "2c", 0, 0, 0.5], ["Np", "2d", 0, 0.5, 0.5], ["Np", "4e", 0.25, 0.25, 0], ["O", "4g", 0, 0.2499, 0], ["O", "4i", 0.2775, 0, 0.4967], ["O", "8j", 0.1311, 0.3691, 0.7619], ["O", "8j", 0.1382, 0.1378, 0.7755]], "relaxed_in": "r²SCAN+U (U = 1 eV on Np)", "starting_structure": "a calculated one from the Alexandria database"}, "ground_state": {"method": "r²SCAN+U", "program": "dft", "energy_above_hull_meV_per_atom": 29, "magnetic_order": "antiferromagnetic"}, "notes_on_the_results": {"notes": ["Because of the f moments of Np, none of the figures below is given as a value.", "They are fitted to E = −Σ J e·e over pairs of unit vectors, so a positive J favours parallel spins. There are 16 couplings, out to 8.8 Å, which take in those of longer bonds. Of the couplings, 4 are too small to tell from none, and taken as none. The fit has no separate term for 2 bonds within that reach, the shortest at 8.81 Å, so their couplings are either missing or taken in by others. The fit misses the energies by 0.01 meV per spin, where those energies span 6.4 meV per spin. The spins are Np2 1.0 and Np1 2.0 μB, by the orders' net moments. Spin–orbit coupling is left out, and the functional describes the f moments of Np badly, so what follows may be far from the truth. One of the orders lies 0.22 meV per spin below the calculated order.", "The chief couplings in meV, each with the first atom's number of such neighbours and how their spins lie: Np2–Np2 −3.64 (2 at 4.39 Å, opposed), −0.09 (2 at 6.23 Å, parallel), −0.08 (2 at 6.23 Å, parallel), −0.01 (4 at 7.63 Å, opposed), −0.06 (2 at 8.79 Å, parallel), −0.46 (2 at 8.81 Å, parallel); Np2–Np1 +0.48 (2 at 4.40 Å, parallel), +0.08 (2 at 6.22 Å, opposed), +0.04 (2 at 6.22 Å, opposed); Np1–Np1 −0.01 (2 at 7.61 Å, opposed), −0.50 (2 at 8.79 Å, parallel).", "All of one atom's couplings add up to: Np2 +6.66, Np1 +0.46 meV. In such a sum each counts as positive where it favours this order. In the model, parallel spins lie 4.6 meV per spin above this order, with the structure held.", "Cooled in UppASD, the model ends in a spiral or canted state, 0.60 meV per spin below this order. That gain is 20.8% of the cooled state's energy. In that state the Np2–Np1 pairs at 4.40 Å that are parallel in this order have a mean cosine of +0.10, and the Np2–Np2 pairs at 8.81 Å that are parallel in this order have a mean cosine of −0.98.", "In a classical Monte Carlo (UppASD) the cooled state orders at 12 K, against 31 K in mean field. That state isn't the collinear order that was calculated. The Curie–Weiss temperature is −7.8 K for these classical spins.", "With the same couplings, quantum spins that all had one S would have mean-field and Curie–Weiss temperatures (S + 1)/S times as large as these classical ones. But the model's moments differ in size, and if the real spins do too, no such factor holds.", "The remaining notes are on the crystal's structure and ground state.", "The crystal's structure is within 0.1 Å of space group I4/mmm.", "The crystal's relaxation began in space group Im-3m with 20 atoms in the primitive cell, and didn't keep that symmetry.", "The ground state's band edges weren't searched for again with spin–orbit coupling, so its gap with that may be too wide."]}, "run_times": {"this_property": ["r²SCAN+U single point, 21 runs (spin-polarised): from 1.7 min (40 atoms, 16 k-points) to 40 min (80 atoms, 8 k-points) on 16 vCPUs (Intel Xeon), summing to 3.2 h.", "r²SCAN+U single point, 2 runs (80 atoms, 8 k-points, spin-polarised): 12 to 15 min each on 32 vCPUs (Intel Xeon).", "UppASD, classical Heisenberg Monte Carlo temperature scan with the model's ground state (6 spins and 56 couplings per cell, supercells of some thousands of spins): 43 s on 16 vCPUs (AMD EPYC).", "Together these used 66 vCPU-hours."]}}